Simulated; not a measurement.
{"formula": "RbPbVCl6", "space_group": "P312", "property": "band gap", "method": {"name": "HSE06, without phonons or spin–orbit coupling, but for the values that name the coupling", "program": "dft", "known_error": "In our tests on 44 magnetic insulators of 3d metals, HSE06 missed the measured gap, mostly an edge of absorption, by 0.7 eV on average, and was usually too wide."}, "notes": ["HSE06's band edges were sought on its k-mesh, at points where the ground state's bands lie at or near their edges, and where its own levels pointed to a narrower gap. So a place that symmetry doesn't fix is usually taken from those bands, and is only rough.", "Excitations within a partly filled d shell can absorb light far below this gap.", "That is with the moments along c, and is only an estimate, since a magnet's band edges may be other states in the two methods.", "Coordinates of k are in the reciprocal axes of the conventional cell.", "The remaining notes are on the crystal's structure and ground state.", "r²SCAN+U+rVV10 can choose the wrong magnetic order, or give one to a crystal that really has none."], "caution": "The crystal's structure or ground state is in some doubt; see the notes after the results.", "structure": {"cell": {"a": 6.992, "c": 6.672}, "sites": [["Rb", "1a", 0, 0, 0], ["Pb", "1d", "1/3", "2/3", 0.5], ["V", "1f", "2/3", "1/3", 0.5], ["Cl", "6l", 0.3921, 0.0507, 0.7105]], "relaxed_in": "r²SCAN+U+rVV10 (U = 1 eV on V)", "starting_structure": "a calculated one from the Alexandria database"}, "values": {"band_gap_eV": 2.52, "gap_type": "direct", "valence_top_at": "near k = (0.33, 0.33, 0.08)", "conduction_bottom_at": "near k = (0.33, 0.33, 0.08)", "least_direct_gap_eV": 2.52, "band_gap_with_spin_orbit_eV": 2.47, "sizes_of_the_largest_moments_within_atomic_spheres_μB": {"V": 1.76}}, "ground_state": {"method": "r²SCAN+U+rVV10", "program": "dft", "energy_above_hull_meV_per_atom": 66, "band_gap_eV": 1.24, "band_gap_with_spin_orbit_eV": 1.2, "magnetic_order": "ferromagnetic", "kind_of_order_is_decided_in_this_method": false}, "notes_on_the_results": {"notes": ["Both edges belong to the majority spin.", "The gap with spin–orbit coupling is HSE06's, less the 0.05 eV that the coupling takes from the gap in r²SCAN+U+rVV10 on this structure.", "The remaining notes are on the crystal's structure and ground state.", "The magnetic order is undecided, since the lowest states are too close to rank with confidence."]}, "run_times": {"this_property": ["HSE06 single point with band energies (9 atoms, 3×3×3 k-mesh, bands at 5 k-points, spin-polarised): 98 s on 16 vCPUs (Intel Xeon)."]}}